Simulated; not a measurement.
{"formula": "Fe6GeB2", "space_group": "Immm", "property": "magnetic moments under pressure", "method": {"name": "r²SCAN, from cells of slightly less and more volume with the shape and atoms relaxed, at 0 K", "program": "dft", "known_error": "In our tests of r²SCAN on three strongly magnetic metals, the net moment's fall with pressure was within 12% of the measured one in two of them, but three times too small in YFe₂, and in 29 crystals whose d ln m/d ln V was 1 or more, another meta-GGA found no magnetic order in half, and typically differed by a factor of two in the rest."}, "notes": ["The remaining notes are on the crystal's structure and ground state.", "r²SCAN puts the magnetic metals Cr, Fe and Co too low in energy beside many of their compounds, so one that has been made can seem unstable, most of all where that element is among its competing phases.", "r²SCAN can give a metal moments that are too large, or that the real one lacks, and can choose the wrong order."], "caution": "Some of these results are doubtful; see the notes after them.", "values": {"log_moment_slope_with_log_volume": 0.85, "hydrostatic_bulk_modulus_GPa": 181}, "structure": {"cell": {"a": 6.674, "b": 7.153, "c": 7.827}, "sites": [["Fe", "8l", 0, 0.2203, 0.2468], ["Fe", "8m", 0.3001, 0, 0.3198], ["Fe", "8n", 0.289, 0.1982, 0], ["Ge", "2a", 0, 0, 0], ["Ge", "2c", 0.5, 0.5, 0], ["B", "4g", 0, 0.3685, 0], ["B", "4j", 0.5, 0, 0.1124]], "relaxed_in": "r²SCAN", "starting_structure": "a calculated one from the Alexandria database"}, "ground_state": {"method": "r²SCAN", "program": "dft", "energy_above_hull_meV_per_atom": 90, "magnetic_order": "ferromagnetic"}, "notes_on_the_results": {"notes": ["With 2% less and more volume (steps of 0.02 in ln V), and the shape and atoms relaxed, in the same magnetic order, the pressure changes by +3.83 and −3.41 GPa, which is a bulk modulus of 181 GPa. Each 1% of volume changes a by 0.31%, b by 0.44% and c by 0.24%.", "The integral of the spin density's size, which is 1.81 μB per atom, changes by −1.70% when squeezed and by +1.72% when stretched, so d ln m/d ln V is 0.85. The net moment changes by −0.232 and +0.241 μB per formula unit.", "Its elastic constants didn't settle whether the structure is mechanically stable, and these results are for it with its symmetry kept."]}, "run_times": {"this_property": ["r²SCAN relaxation in a fixed cell, 8 runs (18 atoms, 500 k-points, spin-polarised): from 28 s (3 steps) to 1.9 min (4 steps) on 16 vCPUs, summing to 9.4 min."]}}